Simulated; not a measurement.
{"formula": "NiRhBi6", "space_group": "C2/m", "property": "plasma frequency and Fermi velocity", "method": {"name": "r²SCAN+rVV10", "program": "The DFT code and BoltzTraP2 26.3.1", "known_error": "In our tests on 28 metals, its plasma frequencies missed the measured ones by 13% in the median and were mostly too high, most of all in the magnets Fe and FeSn, at 1.7 and 2.6 times the measured."}, "notes": ["BoltzTraP2 interpolated the bands from 1062 irreducible k-points. The sums over the Fermi surface are at 300 K, without spin–orbit coupling. The plasma frequency is Drude's, unscreened. All electrons are taken to have one mean free path λ, which isn't calculated. Correlations that make electrons heavier are left out."], "structure": {"cell": {"a": 13.552, "b": 9.611, "c": 9.589, "beta": 134.92}, "sites": [["Ni", "4e", 0.25, 0.25, 0], ["Rh", "4f", 0.25, 0.25, 0.5], ["Bi", "4i", 0.1562, 0, 0.3191], ["Bi", "4i", 0.1626, 0, 0.9935], ["Bi", "8j", 0.0037, 0.3336, 0.6635], ["Bi", "8j", 0.1662, 0.3404, 0.1626]], "relaxed_in": "r²SCAN+rVV10", "starting_structure": "a calculated one from the Alexandria database"}, "values": {"plasma_frequency_eV": 2.59, "rms_fermi_velocity_1e5_m_per_s": 4.27, "resistivity_times_mean_free_path_1e-16_ohm_m2": 33.0, "lowest_plasma_frequency_eV": 2.42, "highest_plasma_frequency_eV": 2.68, "resistivity_times_mean_free_path_along_best_axis_1e-16_ohm_m2": 30.8, "resistivity_times_mean_free_path_along_worst_axis_1e-16_ohm_m2": 37.3}, "ground_state": {"method": "r²SCAN+rVV10", "program": "dft", "energy_above_hull_meV_per_atom": 18, "magnetic_order": "none"}, "notes_on_the_results": {"notes": ["The plasma frequency is 2.68 eV at 16° from a, 2.66 along b and 2.42 at 16° from the normal to the ab plane, with a root mean square of 2.59. On their own k-mesh, these sums have 0.39 states per eV and atom at the Fermi level.", "The resistivity times λ is 30.8 × 10⁻¹⁶ Ω m² along b, 31.4 at 7° from a and 37.3 at 7° from the normal to the ab plane, with a harmonic mean of 33.0."]}, "run_times": {"this_property": ["r²SCAN+rVV10 single point with band energies, 8 runs (16 atoms, 105 k-points): from 32 s (bands at 55 k-points) to 2.1 min (bands at 366 k-points) on 16 vCPUs, summing to 11 min.", "BoltzTraP2, band interpolation and Boltzmann transport, 4 runs (16 atoms, 6 bands): from 3 s (55 irreducible k-points) to 10 s (1,062 irreducible k-points) on 4 vCPUs (AMD EPYC), summing to 23 s.", "Together these used 3.1 vCPU-hours."]}}